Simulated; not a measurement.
{"formula": "Sc4MgO", "space_group": "C2/c", "property": "plasma frequency and Fermi velocity", "method": {"name": "r²SCAN", "program": "The DFT code and BoltzTraP2 26.3.1", "known_error": "In our tests on 28 metals, its plasma frequencies missed the measured ones by 13% in the median and were mostly too high, most of all in the magnets Fe and FeSn, at 1.7 and 2.6 times the measured."}, "notes": ["BoltzTraP2 interpolated the bands from 1876 irreducible k-points. The sums over the Fermi surface are at 300 K, without spin–orbit coupling. The plasma frequency is Drude's, unscreened. All electrons are taken to have one mean free path λ, which isn't calculated. Correlations that make electrons heavier are left out.", "These are the figures of the magnetic order that is given, and can change much with that order."], "caution": "The crystal's structure or ground state is in some doubt; see the notes after the results.", "structure": {"cell": {"a": 14.339, "b": 5.546, "c": 6.218, "beta": 104.82}, "sites": [["Sc", "8f", 0.1066, 0.0739, 0.9415], ["Sc", "8f", 0.2039, 0.4322, 0.6688], ["Mg", "4e", 0, 0.4179, 0.25], ["O", "4c", 0.25, 0.25, 0]], "relaxed_in": "r²SCAN", "starting_structure": "a calculated one from the Alexandria database"}, "values": {"plasma_frequency_eV": 1.63, "rms_fermi_velocity_1e5_m_per_s": 1.52, "resistivity_times_mean_free_path_1e-16_ohm_m2": 31.0, "lowest_plasma_frequency_eV": 1.37, "highest_plasma_frequency_eV": 1.91, "resistivity_times_mean_free_path_along_best_axis_1e-16_ohm_m2": 24.2, "resistivity_times_mean_free_path_along_worst_axis_1e-16_ohm_m2": 41.3, "spin_polarisation_of_current_percent": -13}, "ground_state": {"method": "r²SCAN", "program": "dft", "energy_above_hull_meV_per_atom": 67, "magnetic_order": "ferromagnetic", "kind_of_order_is_decided_in_this_method": false}, "notes_on_the_results": {"notes": ["The plasma frequency is 1.91 eV at 12° from c, 1.58 at 12° from the normal to the bc plane and 1.37 along b, with a root mean square of 1.63.", "The resistivity times λ is 24.2 × 10⁻¹⁶ Ω m² at 14° from c, 32.1 at 14° from the normal to the bc plane and 41.3 along b, with a harmonic mean of 31.0.", "The mean plasma frequency is 1.08 eV for the majority spin and 1.23 eV for the minority spin, which add in squares. In these sums the two spins have 0.31 and 0.57 states per eV and atom, with root-mean-square velocities of 1.70 and 1.41 × 10⁵ m/s. With one relaxation time, the current's spin polarisation is 13%, in favour of the minority spin.", "The remaining notes are on the crystal's structure and ground state.", "The magnetic order is undecided, since the lowest states are too close to rank with confidence. DFT often gives a metal weak moments that the real one lacks, so this one's may not be real."]}, "run_times": {"this_property": ["r²SCAN single point with band energies, 8 runs (12 atoms, 405 k-points, spin-polarised): from 35 s (bands at 104 k-points) to 82 s (bands at 938 k-points) on 16 vCPUs (AMD EPYC), summing to 7.9 min.", "BoltzTraP2, band interpolation and Boltzmann transport, 4 runs (12 atoms, 17 bands): from 7 s (104 irreducible k-points) to 30 s (1,876 irreducible k-points) on 4 vCPUs (AMD EPYC), summing to 53 s.", "Together these used 2.2 vCPU-hours."]}}